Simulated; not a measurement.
{"formula": "CaNi12", "space_group": "I4/mmm", "property": "magnetic ground state among collinear orders", "method": {"name": "r²SCAN", "program": "dft", "known_error": "On metals of V to Ni other than oxides and halides in our tests, it told rightly whether a magnet has a net moment or is an antiferromagnet in 82 of 96, made strong magnets' net moments 14% too large on average, and gave moments to 13 of 22 that have no magnetic order. Its competing phases and elements may have used any of our builds. Put on one zero, their energies agreed within 0.13 meV per atom in nine of ten, but about one magnetic run in fifty ended in another state."}, "notes": ["The moments are spins alone, and a site's is that within a sphere whose radius is about 0.4 of its atom's shortest bond.", "A label such as Ni1 counts that element's sites, in the structure's order.", "Moments that are too large can reverse the polarisation's sign, as they do in iron.", "In our tests r²SCAN made most magnetic metals' net moments too large, a few by over half. A weak moment can be several times too large, and even a large one may not be real."], "caution": "Some of these results are doubtful; see the notes after them.", "values": {"magnetic_order": "ferromagnetic", "kind_of_order_is_decided_in_this_method": true, "net_moment_μB_per_formula_unit": 7.93, "magnetisation_T": 0.6, "site_moments_μB": {"Ca": -0.07, "Ni1": 0.71, "Ni2": 0.82, "Ni3": 0.72}, "spin_polarisation_at_fermi_level_percent": -74, "list_of_orders": [{"order": "parallel spins", "energy_meV_per_magnetic_atom": 0}, {"order": "spins opposed in none of the Ni2–Ni2 pairs at 2.35 Å, all of the Ni2–Ni3 pairs at 2.54 Å, none of the Ni3–Ni3 pairs at 2.63 Å and all of the Ni2–Ni2 pairs at 2.85 Å (0.6 μB on only 2/3 of the Ni)", "energy_meV_per_magnetic_atom": 57}, {"order": "spins opposed in none of the Ni2–Ni2 pairs at 2.35 Å, none of the Ni2–Ni3 pairs at 2.54 Å, all of the Ni3–Ni3 pairs at 2.63 Å and none of the Ni2–Ni2 pairs at 2.85 Å (0.5 to 0.8 μB on only 2/3 of the Ni)", "energy_meV_per_magnetic_atom": 58}]}, "structure": {"cell": {"a": 8.169, "c": 4.633}, "sites": [["Ca", "2a", 0, 0, 0], ["Ni", "8f", 0.25, 0.25, 0.25], ["Ni", "8i", 0.3564, 0, 0], ["Ni", "8j", 0.2722, 0.5, 0]], "relaxed_in": "r²SCAN", "starting_structure": "a calculated one from the Alexandria database"}, "ground_state": {"method": "r²SCAN", "program": "dft", "energy_above_hull_meV_per_atom": 43}, "notes_on_the_results": {"notes": ["By their coarse meshes of k-points, the list's energies can be several meV off.", "The polarisation is averaged over about 0.1 eV, and is negative since it favours the minority spin.", "This is the lowest state found from 20 collinear starts. The list's distances and energies, per Ni, are from rougher runs with fewer k-points, on the structure relaxed from parallel spins. With the two compared states relaxed and with the full k-points, the best other state lies 57 meV per Ni higher. The list leaves out further states, from +61 up."]}}